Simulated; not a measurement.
{"formula": "Ca3Mg", "space_group": "Pm-3m", "property": "relaxed structure and formation energy", "method": {"name": "r²SCAN", "program": "dft", "known_error": "On alloys and other crystals with few anions or none in our tests, it missed measured formation enthalpies by 0.05 eV per atom and volumes by 1.5% on average. Its competing phases and elements may have used any of our builds. Put on one zero, their energies agreed within 0.13 meV per atom in nine of ten, but about one magnetic run in fifty ended in another state."}, "notes": ["A learned potential took the relaxation's first steps, and DFT finished it. No distortion of lower symmetry was looked for, except any that an order of spins or orbitals brings, so the crystal may be unstable against one.", "The hull is built from a list of measured and predicted phases of these elements, in the same method. Most of those were relaxed by a learned potential and then loosely by DFT, which in a few left the potential's cell as it was.", "The states at the Fermi level are averaged over about 0.1 eV.", "The formation energy is relative to fcc Ca and hcp Mg.", "The relaxed crystal is itself among the listed phases, one from the Materials Project."], "values": {"formation_energy_eV_per_atom": -0.007, "energy_above_hull_meV_per_atom": 42, "cohesive_energy_eV_per_atom": 2.0, "band_gap_eV": 0.0, "states_at_fermi_level_per_eV_per_atom": 1.1, "unenhanced_sommerfeld_coefficient_mJ_per_K2_per_mol_of_atoms": 2.59, "density_g_per_cm3": 1.63, "volume_Å3_per_atom": 36.78, "magnetic_order": "none", "dimensions_of_bonding": 3, "is_polar": false, "nearest_neighbours_Å": {"Ca–Ca": 3.73, "Ca–Mg": 3.73}, "neighbours": {"Ca": "8 Ca at 3.73 Å and 4 Mg at 3.73 Å [cuboctahedron]", "Mg": "12 Ca at 3.73 Å [cuboctahedron]"}, "lowest_mixture_of_other_formulas": [{"formula": "Ca", "share_of_atoms": 0.625}, {"formula": "CaMg2", "space_group": "P6_3/mmc", "share_of_atoms": 0.375, "formation_energy_eV_per_atom": -0.131, "structure_is_from": "the Materials Project"}], "energy_above_that_mixture_meV_per_atom": 42}, "structure": {"cell": {"a": 5.279}, "sites": [["Ca", "3c", 0, 0.5, 0.5], ["Mg", "1a", 0, 0, 0]], "relaxed_in": "r²SCAN", "before_relaxation": {"source": "a calculated one from the Materials Project", "space_group": "Pm-3m", "cell": {"a": 5.289}, "sites": [["Ca", "3c", 0, 0.5, 0.5], ["Mg", "1a", 0, 0, 0]]}}, "notes_on_the_results": {"notes": ["Another structure of this formula, one from Alexandria in space group P4/mmm, lies 26 meV per atom below the crystal. That structure has a formation energy of −0.033 eV per atom and 37.3 Å³ per atom, and is listed with 4 atoms in its primitive cell. On its own mesh of k-points, that structure's gap is zero in r²SCAN.", "No moments survive from a start with parallel spins. The first, coarse run had moments, which died in the relaxation."]}, "run_times": {"relaxation_and_ground_state": ["The learned potential PET-MAD, first guess at the structure, which DFT may not use (4 atoms): 17 s on 4 vCPUs (AMD EPYC).", "r²SCAN single point, 3 runs (4 atoms): from 5 s (256 k-points, light settings) to 7 s (256 k-points, spin-polarised, light settings) on 4 vCPUs (Intel Xeon), summing to 19 s.", "r²SCAN relaxation, 3 runs (4 atoms, 4 steps): from 12 s (256 k-points, spin-polarised) to 16 s (1,458 k-points) on 4 vCPUs (Intel Xeon), summing to 42 s.", "r²SCAN single point with band energies (4 atoms, 500 k-points, bands at 68 k-points): 13 s on 4 vCPUs (Intel Xeon).", "Together these used 6.1 vCPU-minutes."]}}